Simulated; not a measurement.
{"formula": "Cu2HgSiSe4", "space_group": "Pmn2_1", "property": "point defect", "of": {"defect": "N on Se's site", "site": ["Se", "2a", 0, 0.2886, 0.8426]}, "method": {"name": "HSE06 supercell at one k-point, with the atoms held where r²SCAN left them after a search in PBEsol, and corrected for its size", "program": "VASP 6.6.1, with our DFT code for the band gap and the permittivities, our DFT code for the step to the valence-band top, and pydefect 0.10.1 for the correction", "known_error": "Only two deep acceptors' levels were checked, which were 0.06 and 0.13 eV deeper than measured. Any check of this hybrid's levels against measurement, here or in the notes, used r²SCAN's step from the supercell's highest filled level to the valence-band top. None was repeated with the hybrid's own step, which is used here. That step is calculated in our DFT code, and is taken to be the same in VASP."}, "notes": ["Only the nearest neighbours are listed, so longer bonds may be left out.", "The remaining notes are on the crystal's structure and ground state.", "The ground state's two gaps alone don't show whether spin–orbit coupling has inverted the bands.", "r²SCAN puts Cu's and Ag's filled d levels too high, so such a compound's gap is typically 0.6 to 1.1 eV too narrow, and can close."], "caution": "Some of these results are doubtful; see the notes after them.", "structure": {"cell": {"a": 8.035, "b": 6.81, "c": 6.589}, "sites": [["Cu", "4b", 0.2517, 0.1738, 0], ["Hg", "2a", 0, 0.6493, 0.002], ["Si", "2a", 0, 0.3214, 0.4939], ["Se", "2a", 0, 0.2886, 0.8426], ["Se", "2a", 0, 0.6492, 0.4066], ["Se", "4b", 0.2268, 0.1574, 0.3642]], "relaxed_in": "r²SCAN", "starting_structure": "a calculated one from the Materials Project"}, "values": {"host_band_gap_eV": 1.05, "stable_charges": [0, -1], "transition_levels": [{"charges": "0/-1", "above_valence_band_eV": null, "below_conduction_band_eV": null}]}, "ground_state": {"method": "r²SCAN", "program": "our DFT code", "energy_above_hull_meV_per_atom": 0, "magnetic_order": "none"}, "notes_on_the_results": {"notes": ["Charges from +1 to −1 were calculated, in a supercell of 48 atoms whose images lie 9.5 Å apart. There, at one mean-value k-point, away from Γ, VASP relaxed nine defect structures with PBEsol, and then, with r²SCAN, the best at each charge that the defect held. A relaxation stops, often at its first step in the second functional, once it is predicted to gain under 4 meV more in the first or 8 meV in the second, and that gain is counted. One that runs out of steps may have up to 50 meV left. The size correction (after Kumagai and Oba) uses a static permittivity of 11.8 to 17.4 by axis, from our DFT code's perturbation theory with r²SCAN. That functional gives this crystal a direct gap of only 0.30 eV, so the permittivity is a rough one, from a coarse k-mesh that avoids the points of high symmetry. Of three sites it is on the one that is lowest at a charge of −1, by 0.12 and 0.13 eV in PBEsol. Its other charges were started only there, and on another site its levels may differ.", "VASP then ran HSE06 on three of the defect's structures and on the perfect cell, with the atoms held. Those are the states that were stable in r²SCAN or might become so, and the hybrid hasn't tested any other charge. The valence-band top is the perfect cell's highest level, moved by HSE06's own step from its k-point to the true top, and the gap of 1.0 eV is HSE06's by our DFT code. These values leave out spin–orbit coupling, which narrows the ground state's gap by 0.02 eV. The step from the perfect cell's highest filled level to the valence-band top is 0.26 eV, by two HSE06 runs in our DFT code on r²SCAN's structures: the perfect supercell at its one k-point, and the crystal's own cell on a k-mesh. Having only one k-point shifts that level, usually downwards through the exact exchange, and counting the step from it cancels that error.", "A carrier that is widely spread in r²SCAN isn't shown to be localised in the hybrid. In so small a cell its exchange with itself and the size correction then make its level too deep, so that isn't settled. In our tests such acceptors came out 0.15 to 0.35 eV deeper than measured.", "As the Fermi level rises through the gap, the defect's charge goes from 0 to −1. (0/−1) isn't settled, and came out 0.20 eV above the valence-band top and 0.85 eV below the conduction-band bottom. No positive state was found to be stable in the gap (though the crossing (+1/0) lies only 0.32 eV inside the valence band).", "At a charge of −1, it has 1 Si at 1.68 Å, 2 Cu at 1.97 Å and 1 Hg at 2.30 Å, where Se had 1 Si at 2.31 Å, 2 Cu at 2.40 Å and 1 Hg at 2.67 Å, and lies 0.3 Å off the site. At a charge of 0, with one unpaired electron and 65% of the atoms' spin on two Cu and one N, it has 1 Si at 1.69 Å, 2 Cu at 1.94 Å and 1 Hg at 2.36 Å, where Se had 1 Si at 2.31 Å, 2 Cu at 2.40 Å and 1 Hg at 2.67 Å, and lies 0.3 Å off the site, and 2 Cu atoms have moved 0.7 Å towards the defect's site."]}, "run_times": {"this_property": ["Our DFT code, HSE06 single point with band energies (16 atoms, 54 k-points, bands at 1 k-point): 3.5 min on 16 vCPUs (AMD EPYC).", "Our DFT code, r²SCAN single point with band energies (16 atoms, 54 k-points, bands at 4 k-points): 27 s on 4 vCPUs (AMD EPYC).", "Our DFT code, r²SCAN DFPT permittivity and Born charges with their ground state (16 atoms, 36 k-points): 6.0 min on 16 vCPUs (AMD EPYC).", "Our DFT code, r²SCAN DFPT Γ-point phonons with their ground state (16 atoms, 36 k-points): 62 min on 16 vCPUs (AMD EPYC).", "pydefect, finite-size charge corrections, 10 runs: 2 s each on 4 vCPUs (Intel Xeon), summing to 20 s.", "Our DFT code, HSE06 single point of the perfect supercell for the step to the valence-band top (48 atoms, 1 k-point): 15 s on 16 vCPUs (Intel Xeon).", "Our DFT code, HSE06 single point with band edges for the step to the valence-band top (16 atoms, 48 k-points): 28 s on 16 vCPUs (Intel Xeon).", "Its runs, timed or not, include those on the perfect crystal, and the semilocal search for the defect's structures."]}}